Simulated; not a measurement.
{"formula": "Cu2NiSnSe4", "space_group": "P1", "property": "band gap", "method": {"name": "HSE06, without phonons or spin–orbit coupling", "program": "dft", "known_error": "In our tests on 44 magnetic insulators of 3d metals, HSE06 missed the measured gap, mostly an edge of absorption, by 0.7 eV on average, and was usually too wide."}, "notes": ["Whether the gap is direct is judged in the zone of the magnetic cell, which is twice as large as the crystal's primitive cell and folds its bands.", "HSE06 can open a false gap in a magnetic chalcogenide, pnictide or intermetallic compound of V, Cr, Fe, Co or Ni that is really a metal, or make a real gap far too wide: in one of our tests three times the measured one.", "HSE06 with spin–orbit coupling isn't set up here for magnets.", "Spin–orbit coupling, which is left out, may change this gap.", "The remaining notes are on the crystal's structure and ground state.", "r²SCAN can choose the wrong magnetic order, or give one to a crystal that really has none."], "caution": "The crystal's structure or ground state is in some doubt; see the notes after the results.", "values": {"band_gap_eV": 1.05, "gap_type": "direct", "least_direct_gap_eV": 1.05, "band_gap_with_spin_orbit_eV": null}, "measured": ["Measured on Cu2NiSnSe4 (I-4): band gap 1.1 eV (powder, diffuse reflectance)."], "structure": {"cell": {"a": 5.675, "b": 6.835, "c": 10.575, "alpha": 77.96, "beta": 74.47, "gamma": 65.5}, "sites": [["Cu", "1a", 0, 0, 0], ["Cu", "1a", 0.006, 0.5003, 0.4993], ["Cu", "1a", 0.2303, 0.3767, 0.1244], ["Cu", "1a", 0.2791, 0.87, 0.6264], ["Ni", "1a", 0.7418, 0.1421, 0.384], ["Ni", "1a", 0.7688, 0.6067, 0.8678], ["Sn", "1a", 0.4959, 0.7532, 0.2496], ["Sn", "1a", 0.5097, 0.2438, 0.7523], ["Se", "1a", 0.0851, 0.0805, 0.1906], ["Se", "1a", 0.1204, 0.5809, 0.681], ["Se", "1a", 0.3667, 0.4174, 0.3112], ["Se", "1a", 0.3816, 0.909, 0.8228], ["Se", "1a", 0.6218, 0.3188, 0.9543], ["Se", "1a", 0.6446, 0.8227, 0.4428], ["Se", "1a", 0.8836, 0.6875, 0.0463], ["Se", "1a", 0.9127, 0.1759, 0.557]], "relaxed_in": "r²SCAN", "starting_structure": "a calculated one from the Materials Project"}, "ground_state": {"method": "r²SCAN", "program": "dft", "energy_above_hull_meV_per_atom": 23, "band_gap_eV": 0.27, "band_gap_with_spin_orbit_eV": 0.25, "magnetic_order": "antiferromagnetic"}, "notes_on_the_results": {"notes": ["The remaining notes are on the crystal's structure and ground state.", "The crystal's relaxation began in space group I-4 with 8 atoms in the primitive cell, and didn't keep that symmetry.", "Calculated moments can open a gap as narrow as this crystal's in one that is really a metal, as r²SCAN's do in TaSe₂, though a real gap may also be wider."]}, "run_times": {"this_property": ["HSE06 single point with band energies (32 atoms, 8 k-points, bands at 10 k-points, spin-polarised): 3.5 min on 32 vCPUs (AMD EPYC)."]}}